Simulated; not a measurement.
{"formula": "Dy3Cu4Sn4", "space_group": "Immm", "property": "plasma frequency and Fermi velocity", "method": {"name": "r²SCAN", "program": "Our DFT code and BoltzTraP2 26.3.1", "known_error": "In our tests on 28 metals, its plasma frequencies missed the measured ones by 13% in the median and were mostly too high, most of all in the magnets Fe and FeSn, at 1.7 and 2.6 times the measured."}, "notes": ["BoltzTraP2 interpolated the bands from 1173 irreducible k-points. The sums over the Fermi surface are at 300 K, without spin–orbit coupling. The plasma frequency is Drude's, unscreened. All electrons are taken to have one mean free path λ, which isn't calculated. Correlations that make electrons heavier are left out.", "The remaining notes are on the crystal's structure and ground state.", "Dy is calculated as trivalent, with its 4f electrons held in the core, so their moment and levels are left out. Its PAW file is pslibrary's, regenerated with an added f projector that was set by agreement with VASP.", "The ground state's values with spin–orbit coupling are our DFT code's without it, plus the changes that VASP finds in r²SCAN, since our DFT code can't add it with our PAW files that hold 4f electrons in the core."], "values": {"plasma_frequency_eV": 3.18, "rms_fermi_velocity_1e5_m_per_s": 6.49, "resistivity_times_mean_free_path_1e-16_ohm_m2": 33.4, "lowest_plasma_frequency_eV": 2.51, "highest_plasma_frequency_eV": 3.85, "resistivity_times_mean_free_path_along_best_axis_1e-16_ohm_m2": 24.0, "resistivity_times_mean_free_path_along_worst_axis_1e-16_ohm_m2": 50.8}, "structure": {"cell": {"a": 4.441, "b": 6.912, "c": 14.623}, "sites": [["Dy", "2a", 0, 0, 0], ["Dy", "4j", 0.5, 0, 0.3682], ["Cu", "8l", 0, 0.3132, 0.3295], ["Sn", "4h", 0, 0.2026, 0.5], ["Sn", "4i", 0, 0, 0.2164]], "relaxed_in": "r²SCAN", "starting_structure": "a calculated one from the Materials Project"}, "ground_state": {"method": "r²SCAN", "program": "our DFT code", "energy_above_hull_meV_per_atom": 0, "magnetic_order_without_4f_moments": "none"}, "notes_on_the_results": {"notes": ["The plasma frequency is 3.85 eV along a, 3.04 along b and 2.51 along c, with a root mean square of 3.18. On their own k-mesh, these sums have 0.19 states per eV and atom at the Fermi level.", "The resistivity times λ is 24.0 × 10⁻¹⁶ Ω m² along a, 35.2 along b and 50.8 along c, with a harmonic mean of 33.4."]}, "run_times": {"this_property": ["Our DFT code, r²SCAN single point with band energies, 7 runs (11 atoms, 192 k-points): from 10 s (bands at 77 k-points) to 45 s (bands at 1,173 k-points) on 16 vCPUs (AMD EPYC), summing to 2.9 min.", "BoltzTraP2, band interpolation and Boltzmann transport, 4 runs (11 atoms, 4 bands): from 4 s (77 irreducible k-points) to 8 s (1,173 irreducible k-points) on 4 vCPUs (AMD EPYC), summing to 22 s.", "Together these used 48 vCPU-minutes."]}}